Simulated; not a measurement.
{"title": "SiH₂Cl* + H* → SiH₂* + HCl(g), at an atom of a step's edge and the lower terrace's nearest (Si–SiH₂Cl and C–H) on otherwise H-covered 4H-SiC(000-1) with bilayer steps", "sort": "elimination from an adsorbed fragment", "process": "epitaxy on 4H-SiC from the vapour, or its doping, pretreatment or contamination", "equation": "SiH₂Cl* + H* → SiH₂* + HCl(g)", "surface": "H-covered 4H-SiC(000-1) with bilayer steps: the face that ends in C, with a strip of the top bilayer, four zigzag chains wide, that runs along ⟨11-20⟩ and repeats every eight. The slab is two atomic layers thinner between the strips. The site is at the edge that ends in atoms with one dangling bond each. At the other edge, a top atom of Si is bonded to the lower terrace, and one of C bears two H. The terraces are far narrower than an off-axis wafer's, and only one of the polytype's two sorts of bilayer is on top. Each dangling bond bears H, except at the reacting site. The site is an atom of a step's edge and the lower terrace's nearest (Si and C), of which the first bears SiH₂Cl and the second H. In the equation, * marks a group on the surface.", "series": [{"series": "elimination from an adsorbed fragment, as the reaction changes (crystal: 4H-SiC; face: (000-1) with bilayer steps; cover of the other sites: H; site: an atom of a step's edge and the lower terrace's nearest)", "what_changes": "the reaction", "here": "SiH₂Cl* + H* → SiH₂* + HCl(g), at an atom of a step's edge and the lower terrace's nearest (Si–SiH₂Cl and C–H)"}, {"series": "elimination from an adsorbed fragment, as the face changes (reaction: SiH₂Cl* + H* → SiH₂* + HCl(g); crystal: 4H-SiC; cover of the other sites: H; site: an atom of a step's edge and the lower terrace's nearest)", "what_changes": "the face", "here": "(000-1) with bilayer steps, at an atom of a step's edge and the lower terrace's nearest (Si–SiH₂Cl and C–H)"}, {"series": "elimination from an adsorbed fragment, as the site changes (reaction: SiH₂Cl* + H* → SiH₂* + HCl(g); crystal: 4H-SiC; face: (000-1) with bilayer steps; cover of the other sites: H)", "what_changes": "the site", "here": "at an atom of a step's edge and the lower terrace's nearest (Si–SiH₂Cl and C–H)"}], "method": {"slab": "The slab has 6 atomic layers, and was built at the bulk's r²SCAN+rVV10 lattice constants. Its lowest two layers are held, as is the underside's ending of H. The top's reconstruction and cover were chosen, and weren't tested against others. For this record DFT relaxed all but the 96 held atoms of the slab's 235 (Si₈₁C₈₀H₇₃Cl), in a periodic cell of 12.30 by 21.30 Å at 90° (2.62 nm²) that is 22.5 Å high.", "dft": "Plane-wave PAW DFT in our DFT code, with a cutoff of 510 eV (around which the plane waves fade out), the single k-point (0.25, 0.25), Gaussian smearing of 0.02 eV and a dipole correction. Each gas is one molecule in a box, at the same cutoff. Structures were converged on r²SCAN+rVV10's own forces, to 0.03 eV/Å unless a doubt says otherwise, by our optimiser, in which a learned potential only chooses the next point. Each energy is then a single point with a search for lower electronic states, magnetic ones included. The values in HSE06-D3(BJ), rev-vdW-DF2, RPBE and ωB97M-V are such single points on r²SCAN+rVV10's structures, and not those methods' own minima or saddles. RPBE has no dispersion term, so can put a state that dispersion binds, as it does a large adsorbed molecule, far too high.", "search": "Paths were searched with the potential PET-MAD (PET-MAD-S 1.6, learned from r²SCAN without spin), with D3(BJ) added. From 2 choices of reacting atoms it relaxed 95 poses with the bonds half made, tried to climb from 3 of them to saddles, and drove the bonds from 10 other starts, and found 12 paths, repeats included. The choices were of these sorts: the group's Cl leaves with the other site's H; the group's Cl leaves with the other site's H, and its Si atom bonds to that site. 2 of the lowest paths were then tried in DFT. The record gives one that runs downhill from the gas if there is one, and otherwise the lowest, preferring those without side reactions. Each saddle has a negative curvature in DFT, and was followed down on both sides. A lower path, or another reaction altogether, may exist.", "clusters": "A value “on a cluster” is the slab's in ωB97M-V, plus the named method's less ωB97M-V's on C4H19ClSi5, which is cut from each structure around the reacting atoms, with H on its 15 cut bonds. A gas is its own cluster. Those runs are our DFT code's, all-electron and scalar-relativistic, with the functionals in x2c-TZVPPall with added diffuse functions, and with no counterpoise correction. CCSD(T) is on restricted Hartree–Fock orbitals, with a frozen core and frozen natural orbitals, in x2c-TZVPPall, and MP2 adds the step to x2c-QZVPPall with diffuse functions, without extrapolating. Whatever the cluster leaves out, such as most of a molecule's binding by dispersion, stays the hybrid's. As a test of the cut, the change from r²SCAN+rVV10 to ωB97M-V in the barrier differs by 0.03 eV between cluster and slab, or 1% of that value.", "zero_point_terms": "They are harmonic, from the vibrations of 10 atoms at and around the reacting bonds, with all the others held. Each is for r²SCAN+rVV10's own states, and needn't suit a method whose value is between others."}, "known_errors": ["This sort of step hasn't been checked against measurements. Where 17 of our saddles' energies from the gas were set against experiments, mostly for small molecules on silicon and metals, r²SCAN+rVV10 was off by 0.38 eV on average (70% of their mean size), and too low in 16. On the same structures the error was 0.30 eV (55%) in rev-vdW-DF2, 0.28 eV (51%) in RPBE.", "In 94 random steps of this kind, a second search with two to four times the tries found a path more than 0.1 eV lower, or one with no barrier, in 6, where barriers averaged 1.0 eV. Six slower ones hadn't ended, and neither search can find a mechanism that wasn't among its routes.", "On our structures, mostly of non-metals, VASP's single points repeated 133 of r²SCAN+rVV10's barriers to 0.008 eV on average (1% of their mean size), and 159 reaction energies to 0.012 eV (1%). A finer k-mesh moved such values by under 0.01 eV on average (under 1%), and by 0.17 eV at most.", "Energies are electronic ones, extrapolated to no smearing, with no zero-point, thermal or entropy terms and no spin–orbit coupling. They hold for this slab and coverage, and the slab's size wasn't varied for this case."], "reacting_bonds": {"site_and_mechanism": "the group's Cl leaves with the other site's H, and its Si atom bonds to that site", "bonds_to_form": ["Cl233–H231", "Si232–C42"], "bonds_to_break": ["Si232–Cl233", "C42–H231"]}, "outcome": "One saddle was found on the path.", "values": [{"quantity": "barrier", "definition": "The energy of the saddle less that of the surface before the step. The path itself starts 0.10 eV above the latter, and no barrier between those two was calculated.", "eV": {"r²SCAN+rVV10": 3.02, "CCSD(T) on a cluster": 3.22, "HSE06-D3(BJ)": 2.93, "rev-vdW-DF2": 2.85, "RPBE": 3.24, "ωB97M-V": 3.18}, "agreement": "The slab's 4 methods with dispersion span 0.33 eV, or 11% of r²SCAN+rVV10's value.", "zero_point_term_to_add_eV": {"r²SCAN+rVV10": -0.18}}, {"quantity": "reverse barrier", "definition": "The energy of the saddle less that of the path's end.", "eV": {"r²SCAN+rVV10": 1.51, "CCSD(T) on a cluster": 1.75, "HSE06-D3(BJ)": 1.54, "rev-vdW-DF2": 1.47, "RPBE": 1.77, "ωB97M-V": 1.68}, "agreement": "The slab's 4 methods with dispersion span 0.21 eV, or 14% of r²SCAN+rVV10's value.", "zero_point_term_to_add_eV": {"r²SCAN+rVV10": -0.08}}, {"quantity": "reaction energy", "definition": "The energy of the products apart less that of the surface before the step. It's negative where the step releases energy. The surface after was relaxed from this path's end, and may not be in its lowest form.", "eV": {"r²SCAN+rVV10": 1.8, "CCSD(T) on a cluster": 1.74, "HSE06-D3(BJ)": 1.73, "rev-vdW-DF2": 1.66, "RPBE": 1.46, "ωB97M-V": 1.78}, "agreement": "The slab's 4 methods with dispersion agree on the sign, and span 0.14 eV, or 8% of r²SCAN+rVV10's value. RPBE, without dispersion, has the same sign as r²SCAN+rVV10.", "zero_point_term_to_add_eV": {"r²SCAN+rVV10": -0.14}}, {"quantity": "reaction energy before anything leaves", "definition": "The energy of the path's end less that of the surface before the step.", "eV": {"r²SCAN+rVV10": 1.51, "CCSD(T) on a cluster": 1.47, "HSE06-D3(BJ)": 1.39, "rev-vdW-DF2": 1.38, "RPBE": 1.47, "ωB97M-V": 1.51}, "agreement": "The slab's 4 methods with dispersion agree on the sign, and span 0.13 eV, or 9% of r²SCAN+rVV10's value. RPBE, without dispersion, has the same sign as r²SCAN+rVV10.", "zero_point_term_to_add_eV": {"r²SCAN+rVV10": -0.11}}, {"quantity": "desorption energy of what leaves", "definition": "The energy of the products apart less that of the path's end. It includes the surface's relaxation afterwards, and no barrier to it was searched for.", "eV": {"r²SCAN+rVV10": 0.29, "CCSD(T) on a cluster": 0.27, "HSE06-D3(BJ)": 0.34, "rev-vdW-DF2": 0.28, "RPBE": -0.01, "ωB97M-V": 0.27}, "agreement": "The slab's 4 methods with dispersion agree on the sign, and span 0.07 eV, or 24% of r²SCAN+rVV10's value.", "zero_point_term_to_add_eV": {"r²SCAN+rVV10": -0.03}}], "rate_constants": {"about": "log₁₀ of rates in s⁻¹ over one saddle at one site, by harmonic transition-state theory. Each takes its method's energies, and r²SCAN+rVV10's quantum vibrations of the atoms that the zero-point terms cover, with those under 50 cm⁻¹ raised to that. The spread is that of the methods with dispersion. It isn't the whole error, since tunnelling, other paths, anharmonic motion and the other atoms' entropy are left out. None is given where a barrier is too low for the theory, or from a molecule that the method binds by under 3kT. They haven't been checked against measurements, and aren't rates of growth or etching.", "tables": [{"of": "From the surface before the step over the saddle.", "rates": [{"celsius": 1100, "log10_per_second": {"r²SCAN+rVV10": 2.5, "CCSD(T) on a cluster": 1.7, "HSE06-D3(BJ)": 2.8, "rev-vdW-DF2": 3.1, "RPBE": 1.7, "ωB97M-V": 1.9}, "spread_in_decades": 1.4}, {"celsius": 1350, "log10_per_second": {"r²SCAN+rVV10": 4.1, "CCSD(T) on a cluster": 3.5, "HSE06-D3(BJ)": 4.4, "rev-vdW-DF2": 4.7, "RPBE": 3.5, "ωB97M-V": 3.6}, "spread_in_decades": 1.2}, {"celsius": 1600, "log10_per_second": {"r²SCAN+rVV10": 5.4, "CCSD(T) on a cluster": 4.8, "HSE06-D3(BJ)": 5.6, "rev-vdW-DF2": 5.8, "RPBE": 4.8, "ωB97M-V": 4.9}, "spread_in_decades": 1.0}]}]}, "states": {"about": "All of these are r²SCAN+rVV10's, unless a key names another method. An atom's number is its place in the cell, and a bonded neighbour is any atom within about 1.3 times the sum of the covalent radii, which at a saddle can be a mere contact. Energies count from the surface before the step, with any arriving gas far away. An imaginary wavenumber is from DFT's curvature along a direction that the optimiser's model gave, so its size is a lower limit. Stiff vibrations are the harmonic ones above 1300 cm⁻¹, of the atoms around the reacting bonds alone. A slab's gap and edges are those of the whole thin slab at its k-points, surface states and underside included, so they aren't the material's own. Those points omit Γ, so they can overstate even the slab's gap, and serve only to compare states. Where a molecule has no bound empty level, its LUMO is a state of its box. The dipole is the whole cell's, and is positive where its positive end is on top.", "in_order": [{"state": "the surface before the step", "is": "a minimum", "energy_eV": 0.0, "lengths_Å": {"Cl233–H231": 4.62, "Si232–C42": 3.66, "Si232–Cl233": 2.09, "C42–H231": 1.1}, "stiff_vibrations_per_cm": [2197, 2203, 3015], "bonded_neighbours_Å": {"C42": "H231 1.10, Si75 1.87, Si74 1.87, Si70 1.87", "H231": "C42 1.10", "Si232": "H235 1.49, H234 1.49, Cl233 2.09, Si19 2.39", "Cl233": "Si232 2.09"}, "bader_charges_e": {"C42": -2.2, "H231": 0.01, "Si232": 1.81, "Cl233": -0.79}, "gap_eV": {"r²SCAN+rVV10": 3.28, "HSE06-D3(BJ)": 3.88}, "band_edges_from_the_vacuum_eV": {"r²SCAN+rVV10": {"highest_filled": -4.79, "lowest_empty": -1.51}, "HSE06-D3(BJ)": {"highest_filled": -5.19, "lowest_empty": -1.31}}, "dipole_e_Å": 2.13}, {"state": "the path's start", "is": "a minimum", "energy_eV": 0.1, "lengths_Å": {"Cl233–H231": 2.57, "Si232–C42": 3.87, "Si232–Cl233": 2.09, "C42–H231": 1.1}}, {"state": "the saddle", "is": "a saddle", "energy_eV": 3.02, "lengths_Å": {"Cl233–H231": 1.77, "Si232–C42": 2.09, "Si232–Cl233": 3.03, "C42–H231": 1.39}, "angles_deg": {"Si232–Cl233–H231": 40, "C42–H231–Cl233": 178, "Cl233–Si232–C42": 74, "H231–C42–Si232": 68}, "imaginary_wavenumber_per_cm": 961, "stiff_vibrations_per_cm": [2228, 2273], "bonded_neighbours_Å": {"C42": "H231 1.39, Si74 1.97, Si70 1.98, Si75 2.01, Si232 2.09", "H231": "C42 1.39", "Si232": "H235 1.47, H234 1.48, C42 2.09, Si19 2.36", "Cl233": "none"}, "bader_charges_e": {"C42": -2.52, "H231": 0.29, "Si232": 1.89, "Cl233": -0.64}, "gap_eV": {"r²SCAN+rVV10": 3.2, "HSE06-D3(BJ)": 3.81}, "dipole_e_Å": 2.05}, {"state": "the path's end", "is": "a minimum", "energy_eV": 1.51, "lengths_Å": {"Cl233–H231": 1.3, "Si232–C42": 1.92, "Si232–Cl233": 4.25, "C42–H231": 3.75}, "stiff_vibrations_per_cm": [2081, 2186, 2649], "bonded_neighbours_Å": {"C42": "Si75 1.89, Si70 1.91, Si74 1.91, Si232 1.92", "H231": "Cl233 1.30", "Si232": "H234 1.49, H235 1.50, C42 1.92, Si19 2.47", "Cl233": "H231 1.30"}, "bader_charges_e": {"C42": -2.84, "H231": 0.32, "Si232": 1.99, "Cl233": -0.36}, "gap_eV": {"r²SCAN+rVV10": 3.27, "HSE06-D3(BJ)": 3.87}, "dipole_e_Å": 2.31}, {"state": "the surface after the step", "is": "a minimum", "lengths_Å": {"Si232–C42": 1.93}, "stiff_vibrations_per_cm": [2174, 2191], "bonded_neighbours_Å": {"C42": "Si75 1.89, Si70 1.90, Si74 1.91, Si232 1.93", "Si232": "H235 1.49, H234 1.49, C42 1.93, Si19 2.48"}, "bader_charges_e": {"C42": -2.84, "Si232": 2.02}, "gap_eV": {"r²SCAN+rVV10": 3.28, "HSE06-D3(BJ)": 3.88}, "band_edges_from_the_vacuum_eV": {"r²SCAN+rVV10": {"highest_filled": -4.58, "lowest_empty": -1.31}, "HSE06-D3(BJ)": {"highest_filled": -4.98, "lowest_empty": -1.1}}, "dipole_e_Å": 2.43}, {"state": "the leaving gas", "is": "a molecule of HCl", "lengths_Å": {"Cl233–H231": 1.28}, "stiff_vibrations_per_cm": [2972], "bonded_neighbours_Å": {"H231": "Cl233 1.28", "Cl233": "H231 1.28"}, "bader_charges_e": {"H231": 0.29, "Cl233": -0.29}, "homo_lumo_gap_eV": {"r²SCAN+rVV10": 7.77, "HSE06-D3(BJ)": 8.29}}]}, "structures": {"about": "Positions in Å of the reacting groups and the atoms that hold them, with the vacuum along +z. The slab is periodic in its plane, so two bonded atoms may be printed a cell apart. The minima and saddles are r²SCAN+rVV10's.", "the path's start": "Si19 6.14 8.86 12.54; C42 4.61 6.22 10.57; Si70 4.61 4.44 10.00; Si74 3.07 7.10 10.00; Si75 6.15 7.10 10.00; H231 4.59 6.19 11.67; Si232 6.32 6.94 13.96; Cl233 4.84 5.48 14.13; H234 7.58 6.16 13.86; H235 6.35 7.60 15.31", "the saddle": "Si19 6.12 8.84 12.44; C42 4.60 6.20 10.87; Si70 4.62 4.41 10.03; Si74 3.07 7.12 10.05; Si75 6.16 7.12 10.01; H231 3.88 5.64 11.92; Si232 5.48 6.58 12.73; Cl233 3.02 4.90 13.28; H234 6.39 5.44 12.93; H235 4.67 6.67 13.96", "the path's end": "Si19 6.04 8.76 12.47; C42 4.67 6.23 10.70; Si70 4.63 4.45 10.03; Si74 3.10 7.10 10.04; Si75 6.17 7.12 9.97; H231 2.86 5.26 13.85; Si232 5.26 6.41 12.52; Cl233 1.78 4.61 14.17; H234 6.30 5.40 12.84; H235 4.25 6.08 13.58"}, "run_times": ["relaxations with the learned potential PET-MAD and D3(BJ) (235 atoms): 53 s on 8 vCPUs (AMD EPYC).", "search for the step's paths with the learned potential PET-MAD and D3(BJ) (235 atoms): 1,645 s on 16 vCPUs (Intel Xeon).", "r²SCAN+rVV10 relaxation in our DFT code, with the learned potential PET-MAD choosing the steps, 2 runs (233 to 235 atoms): 79 to 203 s each on 16 vCPUs (AMD EPYC, Intel Xeon).", "r²SCAN+rVV10 single point in our DFT code, with a search for lower electronic states, 6 runs (233 to 235 atoms): 116 to 417 s each on 16 vCPUs (AMD EPYC, Intel Xeon).", "r²SCAN+rVV10 search for saddles and their ends in our DFT code, with the learned potential PET-MAD choosing the steps (235 atoms): 5,907 s on 16 vCPUs (Intel Xeon).", "r²SCAN+rVV10 relaxation of a molecule in our DFT code, with the learned potential PET-MAD choosing the steps (2 atoms): 17 s on 8 vCPUs (AMD EPYC 9755).", "r²SCAN+rVV10 single point of a molecule in our DFT code, with a search for lower electronic states (2 atoms): 31 s on 8 vCPUs (AMD EPYC 9755).", "rev-vdW-DF2 single point of a molecule in our DFT code, with a search for lower electronic states (2 atoms): 24 s on 8 vCPUs (AMD EPYC 9755).", "RPBE single point of a molecule in our DFT code, with a search for lower electronic states (2 atoms): 13 s on 8 vCPUs (AMD EPYC 9755).", "HSE06-D3(BJ) single point of a molecule in our DFT code, with a search for lower electronic states (2 atoms): 27 s on 8 vCPUs (AMD EPYC 9755).", "ωB97M-V single point of a molecule in our DFT code, with a search for lower electronic states (2 atoms): 122 s on 8 vCPUs (AMD EPYC 9755).", "rev-vdW-DF2 single point in our DFT code, with a search for lower electronic states (235 atoms): 135 s on 16 vCPUs (AMD EPYC).", "RPBE single point in our DFT code, with a search for lower electronic states (235 atoms): 238 s on 16 vCPUs (Intel Xeon).", "HSE06-D3(BJ) single point in our DFT code, with a search for lower electronic states (235 atoms): 1,900 s on 16 vCPUs (AMD EPYC 9755).", "a run of our DFT code that needed more memory, 2 runs (233 to 235 atoms): 1,784 to 2,091 s each on 16 vCPUs (Intel Xeon).", "ωB97M-V single point in our DFT code, with a search for lower electronic states (235 atoms): 2,703 s on 32 vCPUs (Intel Xeon).", "rev-vdW-DF2 single points on 3 structures in our DFT code, with a search for lower electronic states (235 atoms): 623 s on 16 vCPUs (Intel Xeon).", "RPBE single points on 3 structures in our DFT code, with a search for lower electronic states (235 atoms): 220 s on 16 vCPUs (AMD EPYC).", "HSE06-D3(BJ) single points on 3 structures in our DFT code, with a search for lower electronic states (235 atoms): 5,996 s on 16 vCPUs (AMD EPYC 9755).", "ωB97M-V single points on 3 structures in our DFT code, with a search for lower electronic states (235 atoms): 10,039 s on 32 vCPUs (Intel Xeon).", "r²SCAN+rVV10 force constants by finite differences in our DFT code, 4 runs (233 to 235 atoms): 791 to 1,567 s each on 16 vCPUs (AMD EPYC).", "r²SCAN+rVV10 force constants by finite differences in our DFT code (2 atoms): 62 s on 8 vCPUs (AMD EPYC 9755).", "single points of a molecule or a capped cluster in HSE06-D3(BJ), ωB97M-V, r²SCAN+rVV10, in a triple-zeta basis, in our DFT code, 5 runs (2 to 29 atoms): 5 to 48 s each on 8 vCPUs (Intel Xeon).", "CCSD(T) of a molecule or a capped cluster in a triple-zeta basis, with MP2 in a quadruple-zeta one, in our DFT code, 3 runs (29 atoms): 137 to 862 s each on 32 vCPUs (AMD EPYC, AMD EPYC 9755, Intel Xeon).", "CCSD(T) of a molecule or a capped cluster in a triple-zeta basis, with MP2 in a quadruple-zeta one, in our DFT code (27 atoms): 951 s on 16 vCPUs (Intel Xeon).", "CCSD(T) of a molecule or a capped cluster in a triple-zeta basis, with MP2 in a quadruple-zeta one, in our DFT code (2 atoms): 5 s on 8 vCPUs (Intel Xeon)."]}